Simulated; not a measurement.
{"formula": "C18H16CoN6O2S2", "space_group": "P-1", "property": "magnetic ordering temperature, exchange couplings and magnons", "method": {"name": "r²SCAN+rVV10 fit to collinear orders' energies, with a classical Monte Carlo", "program": "The DFT code and UppASD 6.0.2", "known_error": "On insulators in our tests, it came within a quarter of the measured ordering temperature for 8 of 17, and was mostly too high."}, "notes": ["These values belong to the calculated collinear order, which may well not be the real one, and another order would have others.", "The couplings are from the energies of collinear orders, with the relaxed crystal held. 14 runs were made, in cells of up to 90 atoms. The k-meshes have 12 to 18 points.", "The Curie–Weiss temperature is much rougher than an ordering temperature, and can have the wrong sign where couplings compete.", "With the same couplings, quantum spins S would have mean-field and Curie–Weiss temperatures (S + 1)/S times as large as these classical ones.", "The remaining notes are on the crystal's structure and ground state.", "Without a U, the gap in r²SCAN+rVV10 of a compound with moments on an open d shell can be several times too narrow.", "r²SCAN+rVV10 can choose the wrong magnetic order, or give one to a crystal that really has none."], "caution": "Some of these results are doubtful; see the notes after them.", "structure": {"cell": {"a": 7.577, "b": 7.699, "c": 9.423, "alpha": 101.43, "beta": 99.26, "gamma": 117.08}, "sites": [["Co", "1a", 0, 0, 0], ["C", "2i", 0.0225, 0.853, 0.3955], ["C", "2i", 0.1729, 0.3798, 0.2931], ["C", "2i", 0.2087, 0.0483, 0.5067], ["C", "2i", 0.2201, 0.7612, 0.0546], ["C", "2i", 0.2492, 0.15, 0.7832], ["C", "2i", 0.3774, 0.721, 0.0977], ["C", "2i", 0.4012, 0.9188, 0.7756], ["C", "2i", 0.428, 0.115, 0.8161], ["C", "2i", 0.4318, 0.1067, 0.1761], ["O", "2i", 0.1963, 0.2122, 0.8929], ["N", "2i", 0.0946, 0.2348, 0.1847], ["N", "2i", 0.1532, 0.1149, 0.6403], ["N", "2i", 0.2454, 0.9501, 0.0915], ["H", "2i", 0.0226, 0.2734, 0.5559], ["H", "2i", 0.0586, 0.8105, 0.2917], ["H", "2i", 0.0677, 0.6409, 0.9836], ["H", "2i", 0.2517, 0.7864, 0.7108], ["H", "2i", 0.2591, 0.1717, 0.4552], ["H", "2i", 0.3367, 0.022, 0.5387], ["H", "2i", 0.3489, 0.5653, 0.062], ["H", "2i", 0.4471, 0.2574, 0.2041], ["S", "2i", 0.2797, 0.5757, 0.4429]], "relaxed_in": "r²SCAN+rVV10", "starting_structure": "a measured one from the Crystallography Open Database"}, "values": {"curie_temperature_K": null}, "ground_state": {"method": "r²SCAN+rVV10", "program": "dft", "energy_above_hull_meV_per_atom": 227, "magnetic_order": "ferromagnetic", "kind_of_order_is_decided_in_this_method": false}, "notes_on_the_results": {"notes": ["The fit is too poor for any of the figures below to be given as a value. Such a misfit comes from couplings of more than two spins, from orbitals that are filled differently in different orders, or from longer couplings than could be fitted.", "They are fitted to E = −Σ J e·e over pairs of unit vectors, so a positive J favours parallel spins. There are 4 couplings, out to 9.4 Å, which take in those of longer bonds. Of the couplings, 2 are too small to tell from none, and taken as none. The fit misses the energies by 0.02 meV per spin, where those energies span 0.11 meV per spin. The spins are Co 3.0 μB, by the orders' net moments.", "The chief couplings in meV, each with the first atom's number of such neighbours: Co–Co −0.02 (2 at 7.58 Å), −0.02 (2 at 9.42 Å).", "All of one atom's couplings add up to: Co −0.09 meV.", "Cooled in UppASD, the model ends in a spiral or canted state, 0.09 meV per spin below this order. In that state the Co–Co pairs at 7.58 Å that are parallel in this order have a mean cosine of −1.00, and the Co–Co pairs at 9.42 Å that are parallel in this order have a mean cosine of −1.00.", "In a classical Monte Carlo (UppASD) the cooled state orders at 0.15 K, against 0.35 K in mean field. That state isn't the collinear order that was calculated. In one direction its order has next to no stiffness, since its layers or chains are hardly coupled or since couplings cancel, and a lone layer or chain of such spins never quite orders. So the Monte Carlo's figure is only an estimate: the temperature at which the order spreads across the finite sample that was simulated, or across one of its layers. Whether and where the real crystal orders would depend on its anisotropy and on quantum fluctuations, which are left out. The Curie–Weiss temperature is −0.35 K.", "The remaining notes are on the crystal's structure and ground state.", "The magnetic order is undecided, since the lowest states are too close to rank with confidence. The spins lie 7.6 Å or more apart and hardly couple, so they would be paramagnetic at all but the lowest temperatures."]}, "run_times": {"this_property": ["r²SCAN+rVV10 single point, 14 runs (90 atoms, spin-polarised): from 25 s to 42 s (both of those: 12 k-points) on 16 vCPUs (AMD EPYC), summing to 7.2 min.", "UppASD, classical Heisenberg Monte Carlo temperature scan with the model's ground state (1 spin and 2 couplings per cell, supercells of some thousands of spins): 56 s on 16 vCPUs (AMD EPYC).", "Together these used 2.2 vCPU-hours."]}}